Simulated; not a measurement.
{"formula": "BiNbO4", "space_group": "I4_1/a", "property": "refractive index and optical absorption", "method": {"name": "r²SCAN by independent particles, moved to HSE06's gap, without excitons, local fields, phonons or spin–orbit coupling", "program": "dft", "known_error": "In our tests on 54 crystals with direct gaps over 1.2 eV, it missed the refractive index measured below the gap by 3% on average, while Abbe numbers were about a quarter too high, and absorption near the edge was often only half the measured."}, "notes": ["If p, d or f levels of Bi form a band edge, spin–orbit coupling mixes them, which can shrink the spread between polarisations.", "The onsets share the error of HSE06's gap. In our tests on 35 oxides of early transition metals to which it gave over 4 eV, HSE06's gap was always wider than the measured one, mostly an edge of absorption, by 1.0 eV on average.", "Coordinates of k are in the reciprocal axes of the conventional cell.", "The remaining notes are on the crystal's structure and ground state.", "With spin–orbit coupling a gap in r²SCAN is usually too narrow, so it needn't be nearer the real one than the gap without."], "caution": "Some of these results are doubtful; see the notes after them.", "values": {"refractive_index_at_long_wavelengths": 2.35, "electronic_permittivity": 5.53, "refractive_index_at_589_nm": 2.44, "refractive_index_at_589_nm_by_polarisation": {"across c": 2.48, "along c": 2.35}, "birefringence_at_long_wavelengths": 0.106, "birefringence_at_589_nm": 0.13, "abbe_number": 22, "onset_of_direct_absorption_at_1_per_μm_eV": 4.25, "onset_above_band_gap_eV": 0.22, "onset_of_direct_absorption_at_10_per_μm_eV": 4.28, "direct_absorption_at_589_nm_per_μm": 0, "efficiency_of_an_ideal_solar_cell_0.5_μm_thick_by_direct_absorption_percent": 0.0}, "structure": {"origin_choice": 2, "cell": {"a": 5.322, "c": 11.342}, "sites": [["Bi", "4a", 0, 0.25, 0.125], ["Nb", "4b", 0, 0.25, 0.625], ["O", "16f", 0.1703, 0.0058, 0.7129]], "relaxed_in": "r²SCAN", "starting_structure": "a calculated one from the Open Quantum Materials Database"}, "ground_state": {"method": "r²SCAN", "program": "dft", "energy_above_hull_meV_per_atom": 25, "magnetic_order": "none"}, "notes_on_the_results": {"notes": ["Every transition is moved up by 0.80 eV, which makes the least direct gap 4.25 eV, as in HSE06. The band gap in HSE06 is 4.03 eV, and without phonons nothing is absorbed between the two.", "The transition across r²SCAN's least direct gap, at a point near k = (0.49, 0.22, 0), is allowed: its Kane energy 2|p|²/m is 1.88 eV, as a mean over polarisations (2.8 across c and 0.00 along c).", "Some polarisation reaches 1 per μm at 4.25 eV, and at 4.55 eV all of them do, a spread of 0.31 eV. By axis, it is first reached at 4.25 eV across c and 4.55 eV along c.", "Up to 11 eV, the mean ε₂, smoothed, has peaks of 4.2 at 4.4 eV and 9.1 at 8.5 eV.", "Spin–orbit coupling, which is left out, narrows the least direct gap by 0.35 eV, and may move the onsets by as much.", "The remaining notes are on the crystal's structure and ground state.", "The crystal lies 25 meV per atom above another structure of this formula, a measured one (COD 1532718) in space group Pnna.", "Without spin–orbit coupling, a wide gap in r²SCAN of an oxide of Bi is typically within about 10% of the measured edge of absorption."]}, "run_times": {"this_property": ["HSE06 single point with band energies (12 atoms, 32 k-points, bands at 6 k-points): 15 s on 16 vCPUs (AMD EPYC).", "r²SCAN single point with independent-particle optics, 2 runs (12 atoms, 128 k-points): 13 s (1 k-point for the optics, 30 empty bands) and 2.2 min (46 empty bands) on 4 vCPUs (AMD EPYC).", "Together these used 14 vCPU-minutes."]}}